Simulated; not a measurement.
{"formula": "BaFeF4", "space_group": "Cmc2_1", "property": "pair of antisites", "of": {"defect": "Ba and Fe on each other's sites", "charge": 0}, "method": {"name": "r²SCAN+U (U = 2.5 eV on Fe) supercell, relaxed in a fixed cell", "program": "dft", "known_error": "It wasn't checked against measurement; in our tests larger cells changed it by up to 0.52 eV, and may change it by more where the two atoms aren't neighbours or leave their sites."}, "notes": ["Only the neutral defect was calculated, though in a crystal with a gap a charged one may cost less.", "The remaining notes are on the crystal's structure and ground state.", "In our tests on five chlorides and bromides, the gap in r²SCAN with a U was up to 1.5 eV too narrow. We have tested no fluoride, whose gap may be several eV too narrow.", "r²SCAN+U can choose the wrong magnetic order, or give one to a crystal that really has none."], "structure": {"cell": {"a": 4.292, "b": 14.912, "c": 5.719}, "sites": [["Ba", "4a", 0, 0.151, 0], ["Fe", "4a", 0, 0.4124, 0.0349], ["F", "4a", 0, 0.0829, 0.5388], ["F", "4a", 0, 0.3021, 0.2385], ["F", "4a", 0, 0.3248, 0.7626], ["F", "4a", 0, 0.4677, 0.3866]], "relaxed_in": "r²SCAN+U (U = 2.5 eV on Fe)", "starting_structure": "a measured one from the Crystallography Open Database"}, "values": {"energy_to_exchange_two_nearby_atoms_eV": null}, "ground_state": {"method": "r²SCAN+U", "program": "dft", "energy_above_hull_meV_per_atom": 0, "magnetic_order": "antiferromagnetic"}, "notes_on_the_results": {"notes": ["Its energy isn't settled. Of the 41 atoms over 5.0 Å away, it moves 1 by more than the 0.5 Å that is allowed. The largest such move is F's 0.55 Å, so the supercell may be too small for it, or the crystal unstable. It changes how the orbitals are filled over 5.0 Å away, so the supercell has left the crystal's state. In a supercell of 96 atoms that repeats every 11.4 Å, the calculation gave 2.24 eV for the exchange of Ba–Fe (3.55 Å). A lone swap's energy in this crystal may be very different, so nothing here counts as a value. A learned potential (PET-OMat) gave DFT its first guess."]}, "run_times": {"this_property": ["The learned potential PET-OMat, relaxations of a supercell with an antisite pair (96 atoms, 3 defect positions): 2.6 min on 16 vCPUs (AMD EPYC).", "r²SCAN+U relaxation in a fixed cell, 4 runs (96 atoms, 4 k-points, spin-polarised): from 2.6 min (6 steps) to 4.2 min (9 steps) on 16 vCPUs (AMD EPYC), summing to 13 min.", "r²SCAN+U single point, 6 runs (spin-polarised): from 25 s (24 atoms, 60 k-points) to 3.2 min (96 atoms, 4 k-points) on 16 vCPUs (AMD EPYC), summing to 12 min.", "r²SCAN+U single point (24 atoms, 16 k-points, spin-polarised): 41 s on 4 vCPUs (AMD EPYC).", "Together these used 7.4 vCPU-hours.", "Its runs, timed or not, include those on the perfect crystal."]}}